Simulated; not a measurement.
{"formula": "Dy2VO5", "space_group": "P2_1/c", "property": "electronic permittivity and Born charges", "method": {"name": "HSE06 perturbation theory, with the ions held, on the structure from r²SCAN+U (U = 1 eV on V), in its magnetic order", "program": "our DFT code", "known_error": "In our tests of HSE06 on 15 magnetic insulators, beside four in which it gave no value or didn't finish, the electronic permittivity was typically 6% from the measured one, and no crystal's mean error was much over 10%, except in two compounds of Eu, whose values were 20 and 51% too high, but no tested crystal had 4f in the core."}, "notes": ["The indices and the reflectance, at normal incidence, hold well below the gap and above the vibrations, and the polarisability is by Clausius and Mossotti's relation. A single permittivity is a mean over directions, and the single index and the reflectance follow from the mean electronic permittivity. The principal indices are listed lowest first, and the birefringence is their spread.", "Tensors have x along a and y in the plane of a and b, and a Born tensor is that of the atom at its site's listed position, with a row for each direction of the field. An element's sites are numbered in the structure's order.", "The structure's stability wasn't tested in HSE06.", "The remaining notes are on the crystal's structure and ground state.", "Dy is calculated as trivalent, with its 4f electrons held in the core, so their moment and levels are left out. Its PAW file is pslibrary's, regenerated with an added f projector that was set by agreement with VASP.", "r²SCAN+U can choose the wrong magnetic order, or give one to a crystal that really has none.", "A U can give moments to a compound with one d electron that really has none, as it does the metal SrVO₃, and VO₂, whose ions really pair."], "caution": "Some of these results are doubtful; see the notes after them.", "structure": {"cell": {"a": 9.171, "b": 7.018, "c": 6.703, "beta": 95.24}, "sites": [["Dy", "4e", 0.0287, 0.1184, 0.2325], ["Dy", "4e", 0.3484, 0.1476, -0.0413], ["V", "4e", 0.3075, 0.6023, -0.0386], ["O", "4e", 0.1095, 0.6421, 0.9567], ["O", "4e", 0.1042, 0.1193, 0.9104], ["O", "4e", 0.2789, 0.0829, 0.2666], ["O", "4e", 0.3775, 0.0671, 0.6391], ["O", "4e", 0.3982, 0.6757, 0.4841]], "relaxed_in": "r²SCAN+U (U = 1 eV on V)", "starting_structure": "a calculated one from the Materials Project"}, "values": {"electronic_permittivity": 3.97, "refractive_index": 1.99, "principal_refractive_indices": [1.908, 2.029, 2.041], "birefringence": 0.134, "reflectance_below_the_gap": 0.11, "electronic_polarisability_Å3_per_formula_unit": 12.8, "electronic_permittivity_tensor": [[3.96, 0, 0.22], [0, 4.17, 0], [0.22, 0, 3.79]], "born_charges_e": [{"site": "Dy1", "mean": 3.75, "tensor": [[3.52, -0.43, 0.28], [0.03, 3.8, 0.15], [0.32, 0.19, 3.93]]}, {"site": "Dy2", "mean": 4.18, "tensor": [[4.1, 0.03, 0.06], [0.21, 4.4, 0.18], [-0.22, -0.03, 4.04]]}, {"site": "V", "mean": 4.26, "tensor": [[4.53, 0.63, 0.83], [0.33, 4.81, -0.09], [0.99, 0.01, 3.44]]}, {"site": "O1", "mean": -2.29, "tensor": [[-3.35, 0.29, -0.17], [0.45, -1.71, 0.02], [-0.19, -0.02, -1.82]]}, {"site": "O2", "mean": -2.53, "tensor": [[-2.59, -0.17, -0.2], [-0.32, -2.49, 0.1], [-0.23, 0.02, -2.52]]}, {"site": "O3", "mean": -2.37, "tensor": [[-1.85, 0.18, -0.25], [0.02, -2.42, 0.66], [-0.12, 0.99, -2.84]]}, {"site": "O4", "mean": -2.38, "tensor": [[-1.6, -0.39, -0.25], [-0.24, -2.57, -0.89], [-0.25, -1.1, -2.97]]}, {"site": "O5", "mean": -2.61, "tensor": [[-2.77, 1.04, -0.31], [1.07, -3.81, 0.15], [-0.31, -0.02, -1.26]]}]}, "ground_state": {"method": "r²SCAN+U", "program": "our DFT code", "energy_above_hull_meV_per_atom": 41, "magnetic_order_without_4f_moments": "antiferromagnetic"}, "notes_on_the_results": {"notes": ["Where the gap without exact exchange is narrow or closed, as it is here, HSE06's electronic permittivity can be far off."]}, "run_times": {"this_property": ["Our DFT code, HSE06 single point (32 atoms, 24 k-points, spin-polarised): 16 min on 16 vCPUs (Intel Xeon).", "Our DFT code, HSE06 DFPT permittivity and Born charges with their ground state (32 atoms, 24 k-points, spin-polarised): 44 min on 32 vCPUs (Intel Xeon).", "Together these used 28 vCPU-hours."]}}